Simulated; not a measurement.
{"series": "Knocking N, kicked with any ligands of its own, off β-Si₃N₄, along the normal", "what_changes": "the face and its ending, and with them the slab", "about": "These values are gathered from the members' own records, and the series may have further members that aren't given here. A pair of members is compared in the methods that have both. The methods disagree on it if two put it in opposite orders, each by more than any stated margin, and it's otherwise too close to tell if one is within that margin. Signs are counted likewise. A percentage is null where the mean size is within the margin. Agreement between methods doesn't show that they're right.", "quantities": [{"quantity": "the least kick that takes it off, in eV", "methods_and_checks": ["Molecular dynamics in r²SCAN in VASP, on few k-points, with each threshold found to within 3%. Where surfaces are compared, each has one site, chosen for its few bonds to the host, and beside a foreign atom if any is. It needn't be the easiest site. A group's atoms all get the same velocity, and the threshold for a recoil of just one of them could be quite different. A sample was searched again in other functionals. Three thresholds in r²SCAN were checked against electron-beam damage. A threshold's largest part is the energy to free an atom, which was checked by 24 elements' cohesive energies, without zero-point or spin–orbit terms. In r²SCAN those are a mean of 0.36 eV (6%) off, and the differences between elements 0.51 eV (25%), of which 94% have the right sign. The three thresholds meet the marks that were set beforehand, and those differences miss theirs, of 20%. Neither check has a surface of this sort, so it's unchecked."], "members": [{"member": "a rearranged form of bare β-Si₃N₄(0001): N from atom 109, with 2 bonds to Si", "r²SCAN": 8.59}, {"member": "bare β-Si₃N₄(10-10): N from atom 72, with 2 bonds to Si", "r²SCAN": 9.72}, {"member": "β-Si₃N₄(0001) with 6.0 Cl and 6.0 NH per nm²: NH from atom 96, with 2 bonds to Si", "r²SCAN": 11.6}, {"member": "β-Si₃N₄(0001) with 6.0 F and 6.0 NH per nm²: NH from atom 96, with 2 bonds to Si", "r²SCAN": 11.8}, {"member": "β-Si₃N₄(0001) with 6.0 NH₂ and 6.0 NH per nm²: NH₂ from atom 132, with 1 bond to Si", "r²SCAN": 5.43}, {"member": "β-Si₃N₄(0001) with 6.0 OH and 6.0 NH per nm²: NH from atom 96, with 2 bonds to Si", "note": "Its own record lists doubts.", "r²SCAN": 11.1}, {"member": "β-Si₃N₄(0001) with 6.0 Si–H and 6.0 NH per nm²: NH from atom 96, with 2 bonds to Si", "r²SCAN": 10.9}, {"member": "β-Si₃N₄(10-10) with 4.5 NH₂ and 4.5 NH per nm²: NH₂ from atom 102, with 1 bond to Si", "r²SCAN": 5.22}]}, {"quantity": "the frozen removal energy, in eV", "methods_and_checks": ["In VASP, on few k-points. The energy to take the kicked atoms far away with every atom frozen, theirs and the slab's, as single points on the r²SCAN structure. The slab and the free atoms are each neutral, and each the lowest that a few starting spins led to. The other methods start from r²SCAN's electronic states, and only rVV10 has long-range dispersion. Nothing relaxes, so it's more than a desorption energy. It can't be measured."], "members": [{"member": "a rearranged form of bare β-Si₃N₄(0001): N from atom 109, with 2 bonds to Si", "r²SCAN": 7.46, "r²SCAN+rVV10": 7.54, "PBEsol": 8.0, "RPBE": 7.21, "HSE06": 7.47}, {"member": "bare β-Si₃N₄(10-10): N from atom 72, with 2 bonds to Si", "r²SCAN": 7.93, "r²SCAN+rVV10": 8.01, "PBEsol": 8.28, "RPBE": 7.47, "HSE06": 7.94}, {"member": "β-Si₃N₄(0001) with 6.0 Cl and 6.0 NH per nm²: NH from atom 96, with 2 bonds to Si", "r²SCAN": 7.39, "r²SCAN+rVV10": 7.53, "PBEsol": 7.67, "RPBE": 6.62, "HSE06": 7.36}, {"member": "β-Si₃N₄(0001) with 6.0 F and 6.0 NH per nm²: NH from atom 96, with 2 bonds to Si", "r²SCAN": 7.62, "r²SCAN+rVV10": 7.74, "PBEsol": 7.86, "RPBE": 6.87, "HSE06": 7.58}, {"member": "β-Si₃N₄(0001) with 6.0 NH₂ and 6.0 NH per nm²: NH₂ from atom 132, with 1 bond to Si", "r²SCAN": 4.78, "r²SCAN+rVV10": 4.91, "PBEsol": 5.15, "RPBE": 4.37, "HSE06": 4.82}, {"member": "β-Si₃N₄(0001) with 6.0 OH and 6.0 NH per nm²: NH from atom 96, with 2 bonds to Si", "note": "Its own record lists doubts.", "r²SCAN": 7.55, "r²SCAN+rVV10": 7.68, "PBEsol": 7.85, "RPBE": 6.78, "HSE06": 7.52}, {"member": "β-Si₃N₄(0001) with 6.0 Si–H and 6.0 NH per nm²: NH from atom 96, with 2 bonds to Si", "r²SCAN": 7.38, "r²SCAN+rVV10": 7.49, "PBEsol": 7.65, "RPBE": 6.7, "HSE06": 7.35}, {"member": "β-Si₃N₄(10-10) with 4.5 NH₂ and 4.5 NH per nm²: NH₂ from atom 102, with 1 bond to Si", "r²SCAN": 4.68, "r²SCAN+rVV10": 4.79, "PBEsol": 5.08, "RPBE": 4.27, "HSE06": 4.74}], "agreement": {"margin": 0.1, "all methods": {"on_each_member's_sign": {"agree": 8, "disagree": 0}, "on_each_pair's_order": {"agree": 20, "disagree": 2, "too_close_to_tell": 6}}, "r²SCAN+rVV10 against r²SCAN": {"on_each_member's_sign": {"agree": 8, "disagree": 0}, "on_each_pair's_order": {"agree": 22, "disagree": 0, "too_close_to_tell": 6}, "mean_difference": 0.113, "mean_absolute_difference_as_percent_of_the_mean_size": 1.6, "mean_absolute_difference_in_changes_between_members_as_percent_of_their_mean_size": 2.0}, "PBEsol against r²SCAN": {"on_each_member's_sign": {"agree": 8, "disagree": 0}, "on_each_pair's_order": {"agree": 21, "disagree": 1, "too_close_to_tell": 6}, "mean_difference": 0.344, "mean_absolute_difference_as_percent_of_the_mean_size": 5.0, "mean_absolute_difference_in_changes_between_members_as_percent_of_their_mean_size": 8.2}, "RPBE against r²SCAN": {"on_each_member's_sign": {"agree": 8, "disagree": 0}, "on_each_pair's_order": {"agree": 20, "disagree": 1, "too_close_to_tell": 7}, "mean_difference": -0.562, "mean_absolute_difference_as_percent_of_the_mean_size": 8.2, "mean_absolute_difference_in_changes_between_members_as_percent_of_their_mean_size": 17.8}, "HSE06 against r²SCAN": {"on_each_member's_sign": {"agree": 8, "disagree": 0}, "on_each_pair's_order": {"agree": 22, "disagree": 0, "too_close_to_tell": 6}, "mean_difference": -0.00125, "mean_absolute_difference_as_percent_of_the_mean_size": 0.5, "mean_absolute_difference_in_changes_between_members_as_percent_of_their_mean_size": 3.2}}}]}